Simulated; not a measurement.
{"material": "amorphous Ga₇₉Ge₂₁ oxide", "family": "amorphous oxide semiconductors", "design": {"base": "Ga", "second": "Ge", "second_percent": 21, "third": null, "third_percent": 0, "fourth": null, "fourth_percent": 0}, "nominal_atomic_percent": {"Ga": 30.33, "Ge": 8.06, "O": 61.61}, "method": "One cell of this glass, which learned potentials quenched from the melt and DFT then relaxed. One cell's values scatter about the glass's. Springs kept the hot anions from pairing. So fast a quench leaves more disorder than a real glass has, and the composition may really crystallise or unmix. VASP then calculated the cells in r²SCAN+rVV10 at one k-point, without spin. A cell counts as relaxed if no force is over 0.15 eV/Å. A learned potential proposes how the ions follow a strain or a field, and directions in which it slides are pinned. That can leave one cell's modulus a fifth too high. The moduli are Voigt's averages, an upper bound. Neighbours are counted within 1.32 times the cation's usual distance to its three nearest anions, and their means are over the cations. The mean bond length averages each kind of bond's median. The formation energy is from the elements' crystals and molecules, whose runs had their own cutoff and k-meshes, with no correction. The electrons' responses are plain r²SCAN's. The spectrum is of independent electrons on a finer mesh, with the empty bands raised by HSE06's shift. Tauc's line is fitted where α is 30,000 to 200,000 per cm, and no gap is given where it ends well below the cells' lowest transitions. The index is at 633 nm, from ε∞ in a finite field, with that spectrum's dispersion.", "check_against_measurements": {"summary": "Against measurements on dense films and bulk glasses of oxides and oxynitrides, this method's mean error, and its root-mean-square error in a change, were: density 1% low and 5% (45 cases); Young's modulus 18% low and 21% (29 cases); index 1% high and 3% (34 cases); dielectric constant κ 3% low and 37% (76 cases); Tauc gap 13% low and 23% (31 cases, and 1 with no value). Over amorphous materials of all sorts, they were 1% high and 2% for 50 bond lengths, and 1% high and 13% for 53 coordination numbers. No formation energy or thermal conductivity was compared.", "properties": {"density": {"bar": "met", "least_change_taken_as_resolved": "12%"}, "Young's modulus": {"bar": "missed, with an error in a change of 21% (23% among films), against a bar of 11% and 64% for predicting no change", "least_change_taken_as_resolved": "26%"}, "refractive index": {"bar": "missed, with an error in a change of 4.1% among films, against a bar of 3.5% and 19% for predicting no change", "least_change_taken_as_resolved": "7%"}, "dielectric constant κ": {"bar": "missed, with an error in a change of 37% (45% among films), against a bar of 15% and 90% for predicting no change", "least_change_taken_as_resolved": "57%"}, "mean bond length": {"bar": "missed, with an error in a change of 2.7% among films, against a bar of 2% and 22% for predicting no change", "least_change_taken_as_resolved": "4%"}, "mean coordination number": {"bar": "missed, with an error in a change of 13% (15% among films), against a bar of 10% and 69% for predicting no change", "least_change_taken_as_resolved": "17%"}}}, "atoms_in_the_cell": {"Ga": 30, "Ge": 8, "O": 61}, "density_g_per_cm3": 4.795, "youngs_modulus_gpa": 92.412, "mean_coordination": 4.711, "mean_bond_length_angstrom": 1.884, "formation_energy_ev_per_atom": -1.917, "static_dielectric_constant": 9.836, "refractive_index": 1.821, "bulk_modulus_gpa": 75.139, "shear_modulus_gpa": 35.68, "electronic_dielectric_constant": 3.229, "hse06_gap_between_levels_at_gamma_ev": 3.689, "failures": [], "structure_from_the_learned_potential": {"cubic_cell_side_angstrom": 10.842, "positions_angstrom": {"Ga": [[4.864, 4.464, 3.266], [7.584, 4.819, 7.662], [4.37, 7.25, 9.461], [6.748, 8.286, 0.117], [0.829, 2.634, 1.036], [3.683, 1.121, 6.82], [4.962, 9.712, 5.688], [2.168, 2.963, 4.292], [8.792, 6.072, 5.352], [1.244, 6.21, 5.446], [5.075, 1.786, 3.884], [10.256, 8.473, 6.611], [6.836, 1.543, 7.585], [5.626, 10.555, 9.496], [7.753, 2.983, 4.795], [5.981, 1.984, 0.778], [0.866, 10.64, 10.363], [8.861, 1.286, 9.726], [3.3, 4.906, 0.439], [2.078, 3.604, 7.009], [2.983, 1.805, 10.059], [8.319, 3.536, 1.314], [1.135, 7.005, 10.636], [6.151, 9.992, 2.382], [10.199, 3.545, 3.387], [6.203, 5.179, 0.097], [4.637, 4.048, 8.297], [9.844, 8.715, 9.615], [5.81, 7.414, 4.379], [7.2, 8.241, 7.559]], "Ge": [[8.476, 8.464, 3.32], [0.123, 6.639, 2.797], [9.884, 1.785, 6.568], [8.228, 10.459, 5.379], [8.833, 6.013, 10.033], [2.387, 9.517, 8.022], [4.14, 6.227, 6.388], [10.749, 3.617, 8.797]], "O": [[1.438, 4.372, 5.319], [5.908, 9.902, 0.453], [0.382, 2.51, 7.422], [2.557, 6.925, 6.479], [7.185, 5.695, 9.301], [5.496, 6.924, 0.117], [3.806, 4.411, 6.625], [5.98, 3.328, 4.322], [5.252, 9.102, 3.823], [3.34, 2.53, 8.304], [7.629, 7.034, 4.12], [5.193, 0.55, 7.775], [1.372, 7.112, 3.879], [6.328, 3.38, 7.803], [1.319, 4.563, 8.461], [3.709, 2.93, 3.321], [9.243, 4.564, 8.797], [10.431, 6.706, 9.609], [8.739, 2.091, 7.89], [3.516, 8.834, 9.14], [0.801, 8.894, 7.727], [8.197, 4.399, 5.915], [10.402, 6.67, 6.14], [0.936, 2.615, 3.022], [7.295, 0.465, 9.068], [10.528, 2.387, 10.034], [5.139, 7.845, 6.123], [8.157, 5.31, 0.704], [8.392, 3.125, 3.098], [6.892, 9.628, 6.251], [6.134, 8.682, 9.004], [4.084, 5.417, 1.973], [4.71, 0.66, 5.212], [0.705, 8.804, 10.561], [9.89, 7.997, 2.431], [9.76, 2.541, 5.026], [4.821, 6.092, 8.069], [4.845, 5.868, 4.629], [3.215, 10.082, 6.576], [1.703, 1.011, 0.567], [8.442, 7.793, 10.48], [7.415, 1.306, 5.701], [0.802, 6.063, 1.321], [5.767, 0.976, 2.381], [2.42, 2.058, 5.875], [8.999, 8.714, 7.946], [2.818, 6.407, 10.276], [4.726, 4.318, 10.129], [6.219, 3.745, 1.415], [7.898, 10.234, 3.599], [9.983, 5.423, 3.737], [2.057, 0.202, 8.954], [10.19, 3.626, 1.436], [7.2, 8.46, 2.028], [9.888, 10.603, 10.025], [9.765, 0.068, 6.235], [7.619, 6.587, 6.847], [4.742, 1.283, 10.448], [9.234, 8.861, 5.066], [7.817, 2.073, 0.261], [2.318, 3.375, 0.177]]}}, "structure_relaxed_by_dft": {"cubic_cell_side_angstrom": 10.811, "positions_angstrom": {"Ga": [[4.866, 4.459, 3.233], [7.564, 4.792, 7.644], [4.399, 7.261, 9.414], [6.734, 8.264, 0.126], [0.818, 2.638, 1.03], [3.648, 1.117, 6.802], [4.934, 9.692, 5.679], [2.163, 2.956, 4.262], [8.779, 6.044, 5.336], [1.248, 6.213, 5.447], [5.061, 1.795, 3.877], [10.214, 8.462, 6.592], [6.811, 1.509, 7.564], [5.572, 10.513, 9.474], [7.734, 2.964, 4.795], [5.949, 1.99, 0.775], [0.868, 10.61, 10.361], [8.826, 1.277, 9.702], [3.285, 4.909, 0.425], [2.066, 3.594, 6.978], [2.959, 1.8, 10.026], [8.289, 3.545, 1.324], [1.154, 6.98, 10.587], [6.126, 9.969, 2.378], [10.175, 3.532, 3.383], [6.18, 5.171, 0.112], [4.627, 4.029, 8.269], [9.832, 8.691, 9.568], [5.804, 7.402, 4.367], [7.144, 8.199, 7.517]], "Ge": [[8.461, 8.429, 3.291], [0.145, 6.622, 2.776], [9.885, 1.761, 6.559], [8.213, 10.423, 5.348], [8.804, 6.004, 10.01], [2.368, 9.495, 8.004], [4.142, 6.204, 6.362], [10.735, 3.612, 8.797]], "O": [[1.425, 4.372, 5.286], [5.876, 9.877, 0.46], [0.4, 2.492, 7.431], [2.566, 6.931, 6.483], [7.157, 5.684, 9.274], [5.475, 6.907, 0.134], [3.795, 4.394, 6.583], [5.962, 3.338, 4.344], [5.225, 9.09, 3.821], [3.322, 2.526, 8.266], [7.614, 6.995, 4.101], [5.158, 0.516, 7.749], [1.37, 7.129, 3.878], [6.311, 3.348, 7.774], [1.315, 4.582, 8.426], [3.702, 2.925, 3.281], [9.213, 4.535, 8.802], [10.41, 6.682, 9.573], [8.722, 2.067, 7.873], [3.523, 8.854, 9.127], [0.767, 8.88, 7.743], [8.221, 4.358, 5.917], [10.376, 6.651, 6.148], [0.933, 2.592, 2.991], [7.26, 0.437, 9.054], [10.511, 2.368, 10.028], [5.149, 7.825, 6.132], [8.12, 5.32, 0.722], [8.368, 3.088, 3.094], [6.875, 9.608, 6.228], [6.089, 8.626, 8.983], [4.043, 5.431, 1.971], [4.697, 0.678, 5.212], [0.726, 8.777, 10.545], [9.873, 7.969, 2.385], [9.771, 2.506, 5.011], [4.826, 6.055, 8.044], [4.827, 5.859, 4.609], [3.17, 10.045, 6.536], [1.712, 1.01, 0.59], [8.428, 7.781, 10.451], [7.405, 1.291, 5.685], [0.855, 6.026, 1.313], [5.767, 0.988, 2.38], [2.383, 2.039, 5.838], [8.942, 8.687, 7.916], [2.836, 6.399, 10.2], [4.723, 4.272, 10.112], [6.175, 3.751, 1.458], [7.883, 10.21, 3.565], [9.96, 5.412, 3.726], [2.041, 0.224, 8.925], [10.159, 3.665, 1.424], [7.161, 8.41, 2.027], [9.857, 10.57, 10.01], [9.756, 0.039, 6.223], [7.586, 6.549, 6.81], [4.714, 1.28, 10.413], [9.216, 8.827, 5.021], [7.779, 2.096, 0.248], [2.29, 3.384, 0.142]]}}, "run_times": ["melt and quench on the learned potential PET-MAD-S 1.6 (with VASP's single points, to correct its pressure), 6 runs (99 atoms): 2,611 to 7,047 s each on 16 vCPUs (AMD EPYC).", "r²SCAN+rVV10 relaxation in VASP, 6 runs (99 atoms): 948 to 2,431 s each on 16 vCPUs (AMD EPYC, Intel Xeon).", "r²SCAN response to a field in VASP, 4 runs (99 atoms): 2,115 to 3,716 s each on 16 vCPUs (AMD EPYC).", "r²SCAN+rVV10 force constants in VASP, 4 runs (99 atoms): 1,141 to 1,632 s each on 16 vCPUs (AMD EPYC).", "r²SCAN+rVV10 elastic constants in VASP, 6 runs (99 atoms): 1,339 to 2,789 s each on 16 vCPUs (AMD EPYC, Intel Xeon).", "HSE06 levels in VASP, 4 runs (99 atoms): 268 to 425 s each on 16 vCPUs (AMD EPYC).", "r²SCAN optical spectrum in VASP, 4 runs (99 atoms): 1,278 to 2,394 s each on 16 vCPUs (AMD EPYC, Intel Xeon)."]}